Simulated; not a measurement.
{"formula": "CaAl4", "space_group": "I4/mmm", "property": "orbital make-up of the electronic states", "method": {"name": "r²SCAN, with Löwdin's projections of the states", "program": "our DFT code", "known_error": "In our tests on 61 crystals, our DFT code and VASP agreed within 0.05 eV on a centre and 1 point on a share nine times in ten, but another choice of orbitals often changes a share by 10 to 60% of itself, and typically moves a centre by 0.1 eV, or by 0.3 for an early metal's d and 0.7 for a metal's p."}, "notes": ["Our DFT code projects the states on free atoms' orbitals, made orthogonal by Löwdin's method, and our own script averages over energy, so counts and shares are approximate.", "A shell's centre is the mean energy of the middle 80% of its filled states, over all its element's atoms, and its marks are the means around their 10% and 90% points. Its count includes its share of the bonds, so a formally empty shell has one too.", "Energies are from the Fermi level, and states are counted down to −17 eV. A shell may have gaps between its marks, so its centre is a mean and needn't be a level. Weight in a distant band can pull a mark far out, and the centre too.", "Densities of states are of both spins, and are converged to about 5%, except beside narrow peaks and in dips. Those at the Fermi level are averaged over about 0.1 eV, so beside a steep edge they take in its tail.", "The rest of the states lies in shells that aren't named, such as most elements' outer s, or in no orbital, as between the atoms. Most metals' empty p shells aren't projected on, so their neighbours' counts and shares take in part of that weight.", "The empty d shell of Ca is projected on for the shares, and not for the counts.", "The d shell of Ca is wide enough to take in part of the neighbours' states, so its weight at the Fermi level can be too high."], "structure": {"cell": {"a": 4.342, "c": 11.162}, "sites": [["Ca", "2a", 0, 0, 0], ["Al", "4d", 0, 0.5, 0.25], ["Al", "4e", 0, 0, 0.386]], "relaxed_in": "r²SCAN", "starting_structure": "a calculated one from the Materials Project"}, "values": {"filled_shells": {"Al 3p": {"electrons_per_atom": 2.4, "centre_eV": -3.43, "lower_mark_eV": -7.4, "upper_mark_eV": -1.0}}, "states_at_the_fermi_level_per_eV_per_atom": 0.28, "mean_states_per_eV_per_atom_in_ranges_from_the_fermi_level": {"−1.5 to 0 eV": 0.28, "−0.3 to 0 eV": 0.23, "0 to 0.3 eV": 0.28, "0 to 1.5 eV": 0.5}, "shares_at_the_fermi_level_percent": {"Al 3p": 55, "Ca 3d": 15, "the rest": 30}, "states_at_the_fermi_level_per_eV_per_atom_of_its_element": {"Ca 3d": 0.21, "Al 3p": 0.19}}, "ground_state": {"method": "r²SCAN", "program": "our DFT code", "energy_above_hull_meV_per_atom": 1, "magnetic_order": "none"}, "notes_on_the_results": {"notes": ["Within 1.5 eV of the Fermi level the density of states, per eV and atom and averaged over about 0.1 eV, is highest (0.75) at +1.40 eV. Within 1.5 eV of the Fermi level it is lowest (0.19) at −0.60 eV."]}, "run_times": {"this_property": ["Our DFT code, r²SCAN single point with density of states, 2 runs (5 atoms, 9×9×9 k-mesh, 16×16×16 k-mesh for the density of states): 21 s each on 4 vCPUs (AMD EPYC).", "Of these, the runs added for the analysis of the shells used 84 vCPU-seconds.", "Of these, the runs added for the analysis of the Fermi level used 84 vCPU-seconds."]}}